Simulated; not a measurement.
{"formula": "PuAuBi2", "space_group": "P4/nmm", "property": "orbital make-up of the electronic states", "method": {"name": "r²SCAN+rVV10, with Löwdin's projections of the states", "program": "our DFT code", "known_error": "In our tests on 61 crystals, our DFT code and VASP agreed within 0.05 eV on a centre and 1 point on a share nine times in ten, but another choice of orbitals often changes a share by 10 to 60% of itself, and typically moves a centre by 0.1 eV, or by 0.3 for an early metal's d and 0.7 for a metal's p."}, "notes": ["Our DFT code projects the states on free atoms' orbitals, made orthogonal by Löwdin's method, and our own script averages over energy, so counts and shares are approximate.", "A shell's centre is the mean energy of the middle 80% of its filled states, over all its element's atoms, and its marks are the means around their 10% and 90% points. Its count includes its share of the bonds, so a formally empty shell has one too.", "Energies are from the Fermi level, and states are counted down to −12 eV, or −17 for Pu 6d, Bi 6s and Bi 6p. A shell may have gaps between its marks, so its centre is a mean and needn't be a level. Weight in a distant band can pull a mark far out, and the centre too.", "In reality the 5f states of Pu are much changed by spin–orbit coupling and by correlation, which are left out, so their figures are only a rough guide.", "Densities of states are of both spins, and are converged to about 5%, except beside narrow peaks and in dips. Those at the Fermi level are averaged over about 0.1 eV, so beside a steep edge they take in its tail.", "The rest of the states lies in shells that aren't named, such as most elements' outer s, or in no orbital, as between the atoms. Most metals' empty p shells aren't projected on, so their neighbours' counts and shares take in part of that weight.", "The d shell of Pu is wide enough to take in part of the neighbours' states, so its weight in the filled states and at the Fermi level can be too high.", "These states are calculated without spin–orbit coupling, which would split Au 5d and Bi 6p.", "The remaining notes are on the crystal's structure and ground state.", "A partly filled 5f shell has several states in r²SCAN, and a calculation can end in one that is up to 0.1 eV per atom above the lowest, with another gap and another ranking of the magnetic orders. In our tests, r²SCAN's volumes for metals with moments on plutonium ran from 6% too small to 10% too large.", "The ground state's moments on plutonium are the spins alone, without the orbital moments that spin–orbit coupling brings. The real moments on plutonium, and their order, may be quite different, and in many such metals they vanish.", "DFT can miss strong correlation in the 5f bands of plutonium, so the real states at the Fermi level may be quite different.", "r²SCAN+rVV10 can give a metal moments that are too large, or that the real one lacks, and can choose the wrong order."], "caution": "The crystal's structure or ground state is in some doubt; see the notes after the results.", "values": {"filled_shells": {"Pu 6d": {"electrons_per_atom": 2.4, "centre_eV": null, "lower_mark_eV": null, "upper_mark_eV": -0.7}, "Pu 5f": {"electrons_per_atom": 5.5, "centre_eV": -0.92, "lower_mark_eV": -1.5, "upper_mark_eV": -0.2}, "Au 5d": {"electrons_per_atom": 9.6, "centre_eV": -4.74, "lower_mark_eV": -5.7, "upper_mark_eV": -3.2}, "Bi 6s": {"electrons_per_atom": 1.7, "centre_eV": -11.01, "lower_mark_eV": -12.2, "upper_mark_eV": -6.2}, "Bi 6p": {"electrons_per_atom": 3.2, "centre_eV": -2.81, "lower_mark_eV": -5.9, "upper_mark_eV": -0.7}}, "states_at_the_fermi_level_per_eV_per_atom": 0.63, "mean_states_per_eV_per_atom_in_ranges_from_the_fermi_level": {"−1.5 to 0 eV": 1.3, "−0.3 to 0 eV": 0.88, "0 to 0.3 eV": 0.68, "0 to 1.5 eV": 0.59}, "shares_at_the_fermi_level_percent": {"Pu 5f": 62, "Bi 6p": 23, "Pu 6d": 8, "Au 5d": 2, "Bi 6s": 1, "the rest": 4}, "states_at_the_fermi_level_per_eV_per_atom_of_its_element": {"Pu 6d": 0.21, "Pu 5f": 1.56, "Au 5d": 0.051, "Bi 6s": 0.018, "Bi 6p": 0.29}}, "structure": {"origin_choice": 2, "cell": {"a": 4.608, "c": 9.8}, "sites": [["Pu", "2c", 0.25, 0.25, 0.2344], ["Au", "2a", 0.75, 0.25, 0], ["Bi", "2b", 0.75, 0.25, 0.5], ["Bi", "2c", 0.25, 0.25, 0.8081]], "relaxed_in": "r²SCAN+rVV10", "starting_structure": "a guess, made by putting other elements into another crystal's structure, and relaxing or resizing it with learned potentials"}, "ground_state": {"method": "r²SCAN+rVV10", "program": "our DFT code", "energy_above_hull_meV_per_atom": 0, "magnetic_order": "antiferromagnetic"}, "notes_on_the_results": {"notes": ["Part of Pu 6d lies far down, among the s bands, which pull its lower mark down to −11.1 eV, and can pull its centre too, which comes out at −3.63 eV, so neither is given as a value.", "Within 1.5 eV of the Fermi level the density of states, per eV and atom and averaged over about 0.1 eV, is highest (2.42) at −1.05 eV. It stays above half of that from −1.38 to −0.58 eV. Within 1.5 eV of the Fermi level it is lowest (0.27) at +1.10 eV.", "The remaining notes are on the crystal's structure and ground state.", "Spin–orbit coupling takes the ground state's density of states at the Fermi level from 0.63 to 0.83 per eV per atom. So large a change may come from a sharp peak, and is then unreliable."]}, "run_times": {"this_property": ["Our DFT code, r²SCAN+rVV10 single point with density of states (8 atoms, 256 k-points, 1,372-point k-mesh for the density of states, spin-polarised): 96 s on 16 vCPUs (Intel Xeon)."]}}